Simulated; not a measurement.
{"formula": "Sc3RhPd2Sn3", "space_group": "P-62m", "property": "optical response and colour of a metal", "method": {"name": "r²SCAN", "program": "dft", "known_error": "In our tests on 21 metals, its reflectance near 633 nm missed the measured one by 4 percentage points in the median, but by 19 to 28 in copper, TiN and AuAl₂, and in an earlier test by 38 in VN."}, "notes": ["The spectrum is that of independent particles, without local fields or spin–orbit coupling. The free electrons' damping isn't calculated, but taken as 0.1 eV. The transitions between bands are smeared by 0.1 eV, and their lifetimes, which would smooth peaks and dips, are left out.", "A reflectance is a flat surface's at normal incidence, and the colour is that of its mirror reflection in daylight. They and ε are means over polarisations. The film is free-standing and has that mean ε, and the sunlight is AM1.5G. The sphere is far smaller than the wavelength, and a value for a range is a mean over photon energy. The dip is the lowest clear local minimum from 390 to 750 nm, and its place is only rough.", "The lowest plasmon is taken as the first energy at which ε₁ rises through zero with an ε₂ under 2, or under 5 if that zero is sharp. The strongest peak of energy loss can lie far higher. Over 8 eV ε₁ often grazes zero, so the plasmon can be many eV wide, and another zero could have counted. Its energy hasn't been tested against measurement."], "caution": "Some of these results are doubtful; see the notes after them.", "structure": {"cell": {"a": 7.528, "c": 3.504}, "sites": [["Sc", "3f", 0.39, 0, 0], ["Rh", "1a", 0, 0, 0], ["Pd", "2d", "1/3", "2/3", 0.5], ["Sn", "3g", 0.7266, 0, 0.5]], "relaxed_in": "r²SCAN", "starting_structure": "a calculated one from the Open Quantum Materials Database"}, "values": {"unscreened_plasma_energy_of_free_electrons_eV": 2.87, "least_unscreened_plasma_energy_over_polarisations_eV": 0.85, "polarisation_of_plasmon_and_onset": "along c", "lowest_plasmon_eV": 13.8, "interband_onset_eV": null, "reflectance_percent": {"450 nm": 45, "550 nm": 54, "633 nm": 53, "650 nm": 53}, "permittivity_at_633_nm": {"ε1": 13, "ε2": 27}, "dip_in_reflectance": {"wavelength_nm": 440, "reflectance_percent": 45}, "interband_ε2": {"0.5 eV": 1.4, "0.75 eV": 3.8, "1 eV": 14, "1.25 eV": 26, "1.5 eV": 19, "2 eV": 27, "3 eV": 19, "5 eV": 8.9}, "colour_CIELAB": {"L*": 78, "a*": -2, "b*": 6, "C*": 7}, "sunlight_absorbed_by_an_opaque_piece_percent": 48, "daylight_through_a_10_nm_film_percent": 19, "width_of_hyperbolic_range_eV": 0.51, "absorption_of_a_small_sphere_in_water_um2_per_um3": {"400 to 700 nm": 11, "700 to 1350 nm": 3.3}, "mean_interband_ε2_from_800_to_2500_nm": 14}, "ground_state": {"method": "r²SCAN", "program": "dft", "energy_above_hull_meV_per_atom": 0, "magnetic_order": "none"}, "notes_on_the_results": {"notes": ["The free electrons' plasma energy is 2.87 eV (0.8 across c and 4.8 along c). The plasmon is given for light polarised along c, where the crystal conducts best. That polarisation's ε₁ first rises through zero at 0.86 eV, but with an ε₂ of 6.0 that is too damped to count as a plasmon. The lowest zero that is sharp, or has little loss, is the plasmon at 13.80 eV.", "Up to 8 eV, the mean ε₂ of the transitions between bands has local peaks of 26 at 1.2 eV, 27 at 2.0 eV and 20 at 3.1 eV. For light polarised along c, the ε₂ of the transitions between bands is already over 1 at 0.3 eV, the lowest energy that is looked at, so no onset is given. A clear window, in which it stays under 1 just above the plasmon, is looked for only where the plasmon lies under 5 eV.", "At 633 nm, by axis, ε is 16 + 34i across c and 5.3 + 14i along c. Depending on the polarisation, it reflects 57% across c and 43% along c, a contrast of 15 points by the unrounded values.", "The absorption of a small sphere of it in water has no strong, clear peak between 0.5 and 5 eV, but rises to 63 μm² per μm³ by 5 eV. The sphere's plasmon needs ε₁ near −3.5 and a small ε₂.", "From 0.3 eV, the lowest energy that is looked at, to 0.81 eV the crystal is hyperbolic: ε₁ is negative for one polarisation and positive for another, and in both larger in size than ε₂. The loss matters least at 0.52 eV, where ε is 27 + 2.1i across c and −62 + 17i along c. Its upper end is set by the negative ε₁, and just beyond it ε is −4.9 + 6.0i along c.", "Its free electrons move almost only along one direction. Such a metal often opens a gap by a Peierls distortion, which needs a larger cell or less symmetry than the relaxation allows."]}, "run_times": {"this_property": ["r²SCAN single point with independent-particle optics (9 atoms, 432 k-points, 147 bands, k·p interpolation between the k-points): 2.0 min on 4 vCPUs (AMD EPYC)."]}}